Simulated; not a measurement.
{"formula": "C14H16MgN2O12", "space_group": "P-1", "property": "refractive index and optical absorption", "method": {"name": "r²SCAN+rVV10 by independent particles, moved to HSE06's gap, without excitons, local fields, phonons or spin–orbit coupling", "program": "dft", "known_error": "In our tests on three crystals of molecules or rare-gas atoms the refractive index was 6 to 9% too high, partly because their relaxed cells are denser than the measured ones."}, "notes": ["Local fields, which are strong in a molecule or a molecular ion, would lower the index most along its bonds, and can halve the birefringence, though they hardly changed a carbonate's.", "The onsets rest on HSE06's gap, which is too narrow in such crystals, and leave out excitons, which lower a real edge and so take back much of that error, or reverse it. In our two tests, that gap lay 0.3 and 0.4 eV above the measured edge of absorption.", "Coordinates of k are in the reciprocal axes of the conventional cell.", "The remaining notes are on the crystal's structure and ground state.", "In a crystal of molecules, the gap in r²SCAN+rVV10 was typically 35 to 45% narrower than by G₀W₀ in our tests."], "values": {"refractive_index_at_long_wavelengths": 1.73, "electronic_permittivity": 3.0, "refractive_index_at_589_nm": 1.78, "refractive_index_at_589_nm_by_polarisation": {"at 24° from c": 1.56, "at 48° from a": 1.86, "at 50° from b": 1.89}, "birefringence_at_long_wavelengths": 0.281, "birefringence_at_589_nm": 0.325, "abbe_number": 20, "onset_of_direct_absorption_at_1_per_μm_eV": 3.81, "onset_above_band_gap_eV": 0.05, "onset_of_direct_absorption_at_10_per_μm_eV": 3.99, "direct_absorption_at_589_nm_per_μm": 0, "efficiency_of_an_ideal_solar_cell_0.5_μm_thick_by_direct_absorption_percent": 0.2}, "structure": {"cell": {"a": 5.193, "b": 7.516, "c": 11.33, "alpha": 82.26, "beta": 80.34, "gamma": 73.37}, "sites": [["N", "2i", 0.0543, 0.9678, 0.6422], ["H", "2i", 0.2187, 0.6212, 0.0684], ["H", "2i", 0.1871, 0.512, 0.4364], ["H", "2i", 0.2236, 0.3935, 0.8602], ["H", "2i", 0.284, 0.0763, 0.7853], ["H", "2i", 0.346, 0.7213, 0.271], ["H", "2i", 0.4362, 0.7052, 0.9862], ["H", "2i", 0.4946, 0.0092, 0.8772], ["H", "2i", 0.4687, 0.185, 0.4733], ["Mg", "1a", 0, 0, 0], ["C", "2i", 0.1195, 0.2633, 0.1457], ["C", "2i", 0.1271, 0.6654, 0.7666], ["C", "2i", 0.2231, 0.7802, 0.6725], ["C", "2i", 0.2871, 0.4839, 0.7852], ["C", "2i", 0.3776, 0.4613, 0.3797], ["C", "2i", 0.4681, 0.7217, 0.5998], ["C", "2i", 0.4682, 0.5797, 0.2876], ["O", "2i", 0.1555, 0.0993, 0.6359], ["O", "2i", 0.1744, 0.0925, 0.1256], ["O", "2i", 0.1744, 0.0154, 0.3789], ["O", "2i", 0.2533, 0.3732, 0.0961], ["O", "2i", 0.2523, 0.7391, 0.0319], ["O", "2i", 0.2991, 0.061, 0.8704]], "relaxed_in": "r²SCAN+rVV10", "starting_structure": "a measured one from the Crystallography Open Database"}, "ground_state": {"method": "r²SCAN+rVV10", "program": "dft", "energy_above_hull_meV_per_atom": 304, "magnetic_order": "none"}, "notes_on_the_results": {"notes": ["Every transition is moved up by 0.95 eV, which makes the least direct gap 3.81 eV, as in HSE06. The band gap in HSE06 is 3.77 eV, and without phonons nothing is absorbed between the two.", "The transition across r²SCAN+rVV10's least direct gap, at the zone-boundary point k = (0.5, 0, 0), is weak: its Kane energy 2|p|²/m is 0.10 eV, as a mean over polarisations. That is summed over the 2 transitions within about 0.03 eV of the lowest. The first transition at that point whose mean Kane energy is 1 eV or more lies 1.43 eV higher.", "Some polarisation reaches 1 per μm at 3.81 eV, and at 4.08 eV all of them do, a spread of 0.27 eV. The first polarisation lies at 44° from a and the last at 27° from c, 81° apart.", "Up to 11 eV, the mean ε₂, smoothed by 0.1 eV, has 5 peaks, of which the lowest in energy and the most prominent are 1.9 at 4.1 eV, 3.3 at 5.5 eV, 4.5 at 6.2 eV and 1.2 at 8.8 eV.", "The remaining notes are on the crystal's structure and ground state.", "Its volume ends 5% smaller than in the measured structure from which it began. The calculation leaves out thermal and zero-point expansion."]}, "run_times": {"this_property": ["HSE06 single point with band energies (45 atoms, 30 k-points, bands at 7 k-points): 24 s on 32 vCPUs (AMD EPYC).", "r²SCAN+rVV10 single point with independent-particle optics (45 atoms, 48 k-points, 12-point k-mesh for the optics, 187 bands, k·p interpolation between the k-points): 40 s on 16 vCPUs (AMD EPYC).", "r²SCAN+rVV10 single point with independent-particle optics (45 atoms, 48 k-points, 1 k-point for the optics, 62 empty bands): 24 s on 16 vCPUs (AMD EPYC).", "Together these used 30 vCPU-minutes."]}}